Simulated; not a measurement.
{"formula": "Ba2VN3", "space_group": "Cmce", "property": "vacancy", "of": {"defect": "N vacancy", "site": ["N", "8f", 0, 0.0961, 0.3658], "charge": 0}, "method": {"name": "r²SCAN supercell, relaxed in a fixed cell", "program": "dft", "known_error": "In 25 pure metals the vacancy's energy was 0.3 eV from the measured one on average and up to 1.1 eV off, and five vacancies other than O's in compounds with a gap were 0.2 to 1.1 eV too low; no alloy or metallic compound was checked, and of magnetic compounds only two oxides, whose O vacancies were 0.3 and 0.9 eV too high."}, "notes": ["It is in a supercell of 72 atoms that repeats every 10.6 Å.", "In the compound the chemical potential of N is at most its element's, and wherever it is lower, the vacancy costs less by as much.", "This functional tends to spread electrons that may really be localised, with a distortion and a deep level, and no starting structure was made to localise a single one.", "Only the neutral defect was calculated, though in a crystal with a gap a charged one may cost less.", "An element's sites are numbered in the order in which the structure lists them.", "The remaining notes are on the crystal's structure and ground state.", "The gap in r²SCAN is typically 20 to 30% too narrow, by our tests."], "caution": "Some of these results are doubtful; see the notes after them.", "structure": {"cell": {"a": 5.885, "b": 11.576, "c": 12.998}, "sites": [["Ba", "8f", 0, 0.0558, 0.1456], ["Ba", "8f", 0, 0.1411, 0.5775], ["V", "8f", 0, 0.245, 0.3321], ["N", "8e", 0.25, 0.277, 0.25], ["N", "8f", 0, 0.0961, 0.3658], ["N", "8f", 0, 0.1665, 0.9426]], "relaxed_in": "r²SCAN", "starting_structure": "a calculated one from the Materials Project"}, "values": {"formation_energy_with_its_atom_put_in_its_element_eV": 3.25, "the_same_with_no_atom_moved_eV": 3.83, "element_as": "N₂ molecules", "change_of_net_moment_muB": null}, "ground_state": {"method": "r²SCAN", "program": "dft", "energy_above_hull_meV_per_atom": 0, "magnetic_order": "none"}, "notes_on_the_results": {"notes": ["Of the sites that DFT relaxed, the cheapest is N2.", "Relaxing moves the nearest atom, V, by 0.15 Å outwards.", "It has no moment in this cell, where both spins share an odd number of electrons equally, though a lone vacancy would have at least one unpaired. The crystal's gap in r²SCAN is 1.78 eV, and the vacancy leaves 2.0 electrons in it, about 0.7 eV above the valence band, and 1.0 electrons in the conduction band or near it. Electrons or holes crowd the band of so small a cell, and an estimate of that, 0.08 eV, has been taken off the energy. Even so, the vacancy's energy can lie 0.5 eV from a lone one's.", "A learned potential (PET-OMat) gave DFT its first guesses, and found no other low minimum by pushing the atoms around this vacancy. Also relaxed: N3, 0.21 eV higher (its largest move is Ba's 0.16 Å and its highest filled level lies about 1.6 eV above the valence band); N1, 0.46 eV higher (its largest move is N's 0.17 Å and its highest filled level lies about 1.4 eV above the valence band).", "The remaining notes are on the crystal's structure and ground state.", "Learned potentials relaxed some other structures of this formula and put them higher, and DFT didn't calculate them, so one may still be lower."]}, "run_times": {"this_property": ["The learned potential PET-OMat, relaxations of a supercell with a vacancy (71 atoms, 3 defect positions): 91 s on 16 vCPUs (AMD EPYC).", "r²SCAN relaxation in a fixed cell, 3 runs (71 atoms, 8 k-points): from 1.8 min (6 steps) to 8.2 min (5 steps) on 4 vCPUs, summing to 12 min.", "r²SCAN relaxation in a fixed cell, 3 runs (8 k-points): from 4 s (72 atoms, 5 steps) to 7 s (71 atoms, spin-polarised, 8 steps) on one H100 GPU, summing to 18 s.", "r²SCAN single point (71 atoms, 8 k-points, spin-polarised): 5 s on one H100 GPU.", "r²SCAN single point, 9 runs: from 14 s (24 atoms, 24 k-points) to 4.9 min (71 atoms, 8 k-points, spin-polarised) on 4 vCPUs, summing to 19 min.", "r²SCAN single point, 2 runs (71 atoms, 8 k-points, spin-polarised): 56 to 92 s each on 16 vCPUs.", "Together these used 3.1 vCPU-hours and 22 s of an H100.", "Its runs, timed or not, include those on the perfect crystal, but not any shared ones behind its element's energy."]}}